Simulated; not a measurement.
{"fragment": "IrHCl2", "formula": "IrHCl2", "face": "Ir(111)", "about": "Part of a network of reactions for the thermal atomic layer deposition of Ir on itself. The slab was cut from the crystal at rev-vdW-DF2's lattice (a = 3.859 Å), and is 11.1 Å thick, with its lowest 67% of atoms held. In rev-vdW-DF2's tests of this slab with Cl, CO and an adatom, a finer k-mesh than the energies' moved an energy of adsorption by up to 0.02 eV (1.0%), a wider cell (where the site was the same) by 0.05 eV (2.3%), and more held layers by 0.06 eV (2.9%), where the percentages are of those energies' mean size.", "method": "Plane-wave PAW DFT. rev-vdW-DF2 made the structures and vibrations, from starts that learned potentials proposed, and r²SCAN+rVV10, optB88-vdW and RPBE are single points on those structures. optB88-vdW is close kin to rev-vdW-DF2, so their agreement shows little, and RPBE has no dispersion, so it binds large fragments too weakly. A star marks what is adsorbed. Each fragment is alone in its cell on a clean face, where a film that grows is crowded and rough. Energies are electronic, with no zero-point energy unless they say so. The slab is Ir96, with its lowest 64 atoms held, in a cell of 1.03 nm² by 27.5 Å, with a dipole correction. Its k-mesh is 2×2 shifted for structures and 3×3 shifted for energies, which are extrapolated from a Gaussian smearing of 0.2 eV. Each energy had a search for lower electronic states. rev-vdW-DF2's also tested for a magnet, and the other methods have spin only where it found one. Free molecules and solids were relaxed in rev-vdW-DF2 too, in cells and meshes of their own, and each method has one cutoff for them and the slab. Atoms count as bonded within 1.22 times the sum of their covalent radii plus 0.1 Å, and hollows of different stacking aren't told apart. Wavenumbers are with the slab held still, so by the reduced mass the stretch of a bond to one of its atoms is too low, by up to about half where that atom is much the lighter.", "search": "The learned potential PET-MAD relaxed 112 starts, which were made by docking it at random sites. It then tried 64 changes to the lowest. Another learned potential relaxed 144 more starts. DFT relaxed 2 of the proposed structures.", "known_errors": ["Against 9 binding energies of H, O and small molecules on Ru, Rh and Ir, derived from measurements, the mean absolute error was 0.33 eV (29% of the mean size) in rev-vdW-DF2, 0.49 (43%) in r²SCAN+rVV10, 0.33 (29%) in optB88-vdW and 0.29 (25%) in RPBE. In rev-vdW-DF2, all of them were too strong. RPBE's error is mostly that of NH₃ and two alkanes, which it binds too weakly or not at all. In rev-vdW-DF2, 7 differences between them of over 0.2 eV (0.61 on average) were 25% off, and 100% had the right sign. So rev-vdW-DF2 missed our pass mark (0.2 eV and 25%, with differences under 50% off and 85% right in sign). Trends between faces are barely tested. No measured case had a halogen, a precursor or a large ligand, or was on Mo or a compound.", "In all 26 whole reactions that were checked against tabulated enthalpies (of metal halides, carbonyls and RuO₄), all four methods put the way from the gaseous precursor to the film too far uphill, by a mean 1.6 to 1.9 eV a molecule (47% to 57% of the mean size). Their spread doesn't show this error, and how it's shared among the steps is unknown.", "A random 75 early fragments were searched again, about three times as hard and from another seed. In rev-vdW-DF2 that found a state over 0.1 eV lower (3% of a mean formation energy) in 6 of them, by at most 0.8 eV. The larger ones among them had had about 50 to 65 starts on PET-MAD, where later ones have 112."], "first_starts_that_became_something_else_on_PET-MAD": {"IrHCl* + Cl*": 58, "IrCl2* + H*": 2}, "formation_energy_eV": {"reaction": "Ir(solid) + 2 HCl(g) → IrHCl2* + 0.5 H2(g)", "rev-vdW-DF2": -1.32, "r²SCAN+rVV10": -1.66, "optB88-vdW": -1.42, "RPBE": -0.6, "range": "1.06 eV, 85% of their mean size (0.34 eV without RPBE)", "signs": "agree"}, "in_rev-vdW-DF2": {"bonded": "Ir to 3 Ir; Cl to 1 Ir; H to 1 Ir", "bonds_to_the_slab_Å": {"Ir1–Ir(s)": [2.49, 2.49, 2.7], "Cl2–Ir(s)": [2.4], "H4–Ir(s)": [1.82]}, "own_bonds_Å": {"Ir1–Cl2": 2.45, "Ir1–Cl3": 2.26, "Ir1–H4": 1.71}, "bader_charge_e": -0.36, "bader_charges_e": {"Ir1": 0.43, "Cl2": -0.33, "Cl3": -0.36, "H4": -0.09}, "work_function_eV": {"clean": 5.75, "with_it": 6.09}, "d_band_centre_of_the_bonded_atoms_when_clean_eV": -2.13, "largest_move_of_a_slab_atom_Å": 0.1, "wavenumbers_cm-1": "40 67 92 101 115 151 206 253 360 439 1046 1582", "structure_Å": "Ir1 0.00 0.00 2.00; Cl2 -2.09 1.21 2.43; Cl3 0.28 -0.16 4.23; H4 1.48 -0.85 1.90; Ir(s) 1.65 -0.95 0.09; Ir(s) 0.28 1.51 0.03; Ir(s) -1.17 -0.99 0.03; Ir(s) -2.49 1.44 0.08"}, "doubts": ["Some of these results are doubtful; see the notes after them."], "notes_on_the_results": {"doubts": ["In DFT 1 of its 2 starts didn't stay whole, and the lowest of those became IrHCl* + Cl*, so this minimum may be a high and short-lived one, whose energy is no guide to how strongly the face binds it."]}, "run_times": ["a search for a fragment's poses with the learned potential PET-MAD (100 atoms): 626 s on 16 vCPUs (AMD EPYC).", "relaxations with a learned potential, and not DFT (100 atoms): 24 s on one shared H100.", "rev-vdW-DF2 relaxation of a slab, 3 runs (96 to 100 atoms): 58 to 546 s each on 16 vCPUs (AMD EPYC, Intel Xeon).", "rev-vdW-DF2 single point on a slab, with a search for lower electronic states, 3 runs (96 to 100 atoms): 30 to 1,093 s each on 16 vCPUs (AMD EPYC, Intel Xeon).", "r²SCAN+rVV10 single point on a slab, with a search for lower electronic states, 2 runs (96 to 100 atoms): 206 to 228 s each on 16 vCPUs (AMD EPYC).", "optB88-vdW single point on a slab, with a search for lower electronic states, 2 runs (96 to 100 atoms): 52 to 129 s each on 16 vCPUs (AMD EPYC, Intel Xeon).", "RPBE single point on a slab, with a search for lower electronic states, 2 runs (96 to 100 atoms): 39 to 52 s each on 16 vCPUs (AMD EPYC).", "rev-vdW-DF2 force constants of an adsorbate by finite differences in the DFT code (100 atoms): 525 s on 16 vCPUs (AMD EPYC)."]}